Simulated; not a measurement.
{"formula": "MnNi14Ir", "space_group": "Amm2", "property": "relaxed structure and formation energy", "method": {"name": "r²SCAN", "program": "dft", "known_error": "On magnetic metals in our tests, it missed measured formation enthalpies by 0.08 eV per atom and volumes by 2% on average. Its competing phases and elements may have used any of our builds. Put on one zero, their energies agreed within 0.13 meV per atom in nine of ten, but about one magnetic run in fifty ended in another state."}, "notes": ["A learned potential took the relaxation's first steps, and DFT finished it. No distortion of lower symmetry was looked for, except any that an order of spins or orbitals brings, so the crystal may be unstable against one.", "The values with spin–orbit coupling rest on a further run, with no atom moved and the spins started along c. All the others leave it out.", "The hull is built from a list of measured and predicted phases of these elements, in the same method. Most of those were relaxed by a learned potential and then loosely by DFT, which in a few left the potential's cell as it was.", "In our tests the cohesive energies of 22 transition metals missed by 0.4 eV per atom on average, and a compound carries its elements' errors in proportion.", "The states at the Fermi level are averaged over about 0.1 eV.", "A label such as Ni1 counts that element's sites, in the structure's order.", "The formation energy is relative to antiferromagnetic δ-Mn (lower in r²SCAN than its usual form), ferromagnetic fcc Ni and fcc Ir.", "Our list of phases has no other structure of this formula, so none was compared.", "r²SCAN can give a metal moments that are too large, or that the real one lacks, and can choose the wrong order."], "structure": {"cell": {"a": 8.157, "b": 4.998, "c": 8.642}, "sites": [["Mn", "2a", 0, 0, 0], ["Ni", "2b", 0.5, 0, 0.1664], ["Ni", "2b", 0.5, 0, 0.6658], ["Ni", "4c", 0.2527, 0, 0.3317], ["Ni", "4c", 0.2539, 0, 0.8331], ["Ni", "4d", 0, 0.2499, 0.7488], ["Ni", "4e", 0.5, 0.2517, 0.9148], ["Ni", "8f", 0.2557, 0.2484, 0.0835], ["Ir", "2a", 0, 0, 0.4982]], "relaxed_in": "r²SCAN", "before_relaxation": {"source": "a calculated one from the Alexandria database", "space_group": "Amm2", "cell": {"a": 8.238, "b": 5.034, "c": 8.722}, "sites": [["Mn", "2a", 0, 0, 0], ["Ni", "2b", 0.5, 0, 0.1652], ["Ni", "2b", 0.5, 0, 0.6653], ["Ni", "4c", 0.2529, 0, 0.3314], ["Ni", "4c", 0.2528, 0, 0.8322], ["Ni", "4d", 0, 0.2499, 0.7493], ["Ni", "4e", 0.5, 0.2499, 0.915], ["Ni", "8f", 0.2544, 0.2488, 0.0827], ["Ir", "2a", 0, 0, 0.4991]]}}, "values": {"formation_energy_eV_per_atom": -0.019, "energy_above_hull_meV_per_atom": 40, "cohesive_energy_eV_per_atom": 4.74, "band_gap_eV": 0.0, "states_at_fermi_level_per_eV_per_atom": 1.07, "unenhanced_sommerfeld_coefficient_mJ_per_K2_per_mol_of_atoms": 2.51, "density_g_per_cm3": 10.08, "volume_Å3_per_atom": 11.01, "magnetic_order": "ferromagnetic", "kind_of_order_is_decided_in_this_method": true, "net_moment_μB_per_formula_unit": 14.1, "formation_energy_with_spin_orbit_eV_per_atom": -0.02, "band_gap_with_spin_orbit_eV": 0.0, "states_at_fermi_level_with_spin_orbit_per_eV_per_atom": 1.07, "dimensions_of_bonding": 3, "is_polar": true, "nearest_neighbours_Å": {"Ni–Ni": 2.45, "Mn–Ni": 2.49, "Ni–Ir": 2.49}, "neighbours": {"Mn": "10 Ni at 2.49 to 2.53 Å and 2 Ir at 2.50 Å [anticuboctahedron]", "Ni1, Ni2 and Ni6": "12 Ni at 2.45 to 2.52 Å [anticuboctahedron]", "Ni3": "11 Ni at 2.47 to 2.51 Å and 1 Ir at 2.51 Å [cuboctahedron]", "Ni4": "11 Ni at 2.47 to 2.53 Å and 1 Mn at 2.52 Å [cuboctahedron]", "Ni5": "2 Mn at 2.49 and 2.50 Å, 2 Ir at 2.49 and 2.50 Å and 8 Ni (2 at 2.50, 2 at 2.51 and 4 at 2.53 Å) [anticuboctahedron]", "Ni7": "10 Ni at 2.45 to 2.53 Å, 1 Mn at 2.53 Å and 1 Ir at 2.54 Å [cuboctahedron]", "Ir": "10 Ni at 2.49 to 2.54 Å and 2 Mn at 2.50 Å [anticuboctahedron]"}, "lowest_mixture_of_other_formulas": [{"formula": "Ni", "share_of_atoms": 0.875}, {"formula": "MnIr", "space_group": "P4/mmm", "share_of_atoms": 0.125, "formation_energy_eV_per_atom": -0.471, "structure_is_by_analogy": true}], "energy_above_that_mixture_meV_per_atom": 40}, "run_times": {"relaxation_and_ground_state": ["The learned potential PET-OMat, first guess at the structure, which DFT may not use (16 atoms): 12 s on 4 vCPUs (AMD EPYC).", "r²SCAN single point (16 atoms, 48 k-points, spin-polarised): 17 s on 4 vCPUs (AMD EPYC).", "r²SCAN single point, 9 runs (spin-polarised): from 14 s (16 atoms, 256 k-points, light settings) to 10 min (64 atoms, 120 k-points) on 16 vCPUs, summing to 27 min.", "r²SCAN relaxation, 3 runs (spin-polarised, 5 steps): from 59 s (16 atoms, 240 k-points) to 5.3 min (64 atoms, 60 k-points) on 16 vCPUs (Intel Xeon), summing to 9.5 min.", "r²SCAN single point, 2 runs (32 atoms, 128 k-points, spin-polarised, light settings): 2.0 to 3.9 min each on 16 vCPUs.", "r²SCAN single point with band energies (16 atoms, 1,200 k-points, bands at 219 k-points, spin-polarised): 4.0 min on 16 vCPUs (Intel Xeon).", "r²SCAN single point with density of states (16 atoms, 108 k-points, 864-point k-mesh for the density of states, spin-polarised): 73 s on 16 vCPUs (Intel Xeon).", "r²SCAN+SOC single point with density of states (16 atoms, 108 k-points, 864-point k-mesh for the density of states): 1.9 min on 16 vCPUs (AMD EPYC).", "Together these used 13 vCPU-hours."]}}